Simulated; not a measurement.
{"formula": "CoNi5Ir2", "space_group": "Pbam", "property": "electric field gradients and quadrupole couplings", "method": {"name": "r²SCAN", "program": "our DFT code", "known_error": "These runs use our DFT code's usual PAW data, as the ground state did."}, "notes": ["The gradients are for atoms at rest. Vzz is the tensor's principal value of largest size. A coupling is the size of eQVzz/h, for the isotope's tabulated quadrupole moment Q (Stone, IAEA, INDC(NDS)-0833, 2021). A site's number counts its element's sites in the structure's order.", "Spin–orbit coupling is left out, which can move the gradients at and beside Ir. In our tests it moved some heavy elements' by next to nothing, and Bi's in Bi₂Se₃ by over half.", "The gradients are those of the magnetic state, whose order, uneven filling of the orbitals or slight distortion can give a site a gradient or an asymmetry that the structure's symmetry forbids. Where it makes a site's atoms differ, the largest is given. An NQR line leaves out the hyperfine field of that order, which would split it.", "The remaining notes are on the crystal's structure and ground state.", "r²SCAN puts the magnetic metals Cr, Fe and Co too low in energy beside many of their compounds, so one that has been made can seem unstable, most of all where that element is among its competing phases.", "The magnetic orders were compared without spin–orbit coupling, which is strong on Ir, and can change which is lowest.", "r²SCAN can give a metal moments that are too large, or that the real one lacks, and can choose the wrong order."], "caution": "Some of these results are doubtful; see the notes after them.", "structure": {"cell": {"a": 5.109, "b": 10.226, "c": 3.582}, "sites": [["Co", "2a", 0, 0, 0], ["Ni", "2c", 0, 0.5, 0], ["Ni", "4g", 0.0101, 0.2483, 0], ["Ni", "4h", 0.2428, 0.626, 0.5], ["Ir", "4h", 0.2433, 0.8759, 0.5]], "relaxed_in": "r²SCAN", "starting_structure": "a calculated one from the Alexandria database"}, "values": {"sites": {"Co": {"Vzz_1e21_V_per_m2": 0.36, "asymmetry": 0.08, "isotope": "59Co", "quadrupole_coupling_size_MHz": 3.66, "highest_NQR_line_MHz": 0.783}, "Ni1": {"Vzz_1e21_V_per_m2": -2.66, "asymmetry": 0.68, "isotope": "61Ni", "quadrupole_coupling_size_MHz": 10.4, "highest_NQR_line_MHz": 5.59}, "Ni2": {"Vzz_1e21_V_per_m2": 3.17, "asymmetry": 0.54, "isotope": "61Ni", "quadrupole_coupling_size_MHz": 12.4, "highest_NQR_line_MHz": 6.51}, "Ni3": {"Vzz_1e21_V_per_m2": -2.49, "asymmetry": 0.67, "isotope": "61Ni", "quadrupole_coupling_size_MHz": 9.75, "highest_NQR_line_MHz": 5.23}, "Ir": {"Vzz_1e21_V_per_m2": -1.95, "asymmetry": 0.26, "Vzz_axis": "at 88° to its shortest bond (to Co)", "isotope": "191Ir", "quadrupole_coupling_size_MHz": 38.4, "highest_NQR_line_MHz": 19.4}}}, "ground_state": {"method": "r²SCAN", "program": "our DFT code", "energy_above_hull_meV_per_atom": 34, "magnetic_order": "ferromagnetic"}, "notes_on_the_results": {"notes": ["At Ir, a coarser mesh of k-points changes the gradient by 13%.", "By Löwdin's projections in our DFT code, Ir's d orbitals hold 8.14 electrons, and dxy + dx²−y² − (dxz + dyz)/2 − dz² is −0.01, with z along the axis of Vzz. These counts move charge from anions to cations, so they compare only between sites with like neighbours, and to about 0.03 electron. A positive imbalance makes Vzz more positive, but uneven p orbitals, which aren't counted, often outweigh it.", "The gradient at Ir is less sure than the known error says.", "The gradient at Ni1, Ni2 and Ni3 is less sure than the known error says. In our repeats of gradients over 0.3 × 10²¹ V/m² that passed our other checks, our DFT code's and VASP's sizes differed by over a quarter at 17 of 48 sites of Ni, against 4% of the sites of most other elements.", "At Co, Ni1, Ni2 and Ni3, a coarser mesh of k-points may change the gradient by up to a quarter, or by 0.04 × 10²¹ V/m² where it is small."]}, "run_times": {"this_property": ["Our DFT code, r²SCAN single point with electric field gradients (16 atoms, 1,000 k-points, spin-polarised): 7.4 min on 16 vCPUs (Intel Xeon).", "Our DFT code, r²SCAN single point with electric field gradients on a coarser k-mesh as a check (16 atoms, 480 k-points, spin-polarised): 52 s on 16 vCPUs (Intel Xeon).", "Our DFT code, r²SCAN single point (16 atoms, 480 k-points, spin-polarised): 50 s on 16 vCPUs (AMD EPYC).", "Together these used 2.4 vCPU-hours."]}}